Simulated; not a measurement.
{"formula": "K2NaBiCl6", "space_group": "P2_1/c", "property": "orbital make-up of the electronic states", "method": {"name": "r²SCAN+rVV10, with Löwdin's projections of the states", "program": "our DFT code", "known_error": "In our tests on 61 crystals, our DFT code and VASP agreed within 0.05 eV on a centre and 1 point on a share nine times in ten, but another choice of orbitals often changes a share by 10 to 60% of itself, and typically moves a centre by 0.1 eV, or by 0.3 for an early metal's d and 0.7 for a metal's p."}, "notes": ["Our DFT code projects the states on free atoms' orbitals, made orthogonal by Löwdin's method, and our own script averages over energy, so counts and shares are approximate.", "A shell's centre is the mean energy of the middle 80% of its filled states, over all its element's atoms, and its marks are the means around their 10% and 90% points. Its count includes its share of the bonds, so a formally empty shell has one too.", "Energies are from the valence-band top, and states are counted down to −17 eV. A shell may have gaps between its marks, so its centre is a mean and needn't be a level. Weight in a distant band can pull a mark far out, and the centre too.", "The shares of the highest filled and the lowest empty state are means over any states that are degenerate with them. Those within 0.3 eV can differ, since a flatter band nearby can outweigh that state.", "The rest of the states lies in shells that aren't named, such as most elements' outer s, or in no orbital, as between the atoms. Most metals' empty p shells aren't projected on, so their neighbours' counts and shares take in part of that weight.", "These states are calculated without spin–orbit coupling, which would split Bi 6p.", "The remaining notes are on the crystal's structure and ground state.", "Without spin–orbit coupling, the gap in r²SCAN+rVV10 of a compound of Pb, Bi or Po can be far wider than the real one, as it is in PbTe and Bi₂Te₃.", "With spin–orbit coupling a gap in r²SCAN+rVV10 is usually too narrow, so it needn't be nearer the real one than the gap without."], "values": {"filled_shells": {"K 3p": {"electrons_per_atom": 6.0, "centre_eV": -11.43, "lower_mark_eV": -11.5, "upper_mark_eV": -11.4}, "Bi 6s": {"electrons_per_atom": 2.0, "centre_eV": -8.54, "lower_mark_eV": -12.7, "upper_mark_eV": -0.9}, "Bi 6p": {"electrons_per_atom": 1.8, "centre_eV": null, "lower_mark_eV": null, "upper_mark_eV": -2.9}, "Cl 3p": {"electrons_per_atom": 5.6, "centre_eV": -1.38, "lower_mark_eV": -2.8, "upper_mark_eV": -0.6}}, "shares_within_0.3_eV_of_the_valence_band_top_percent": {"Cl 3p": 84, "Bi 6s": 15, "the rest": 1}, "shares_within_0.3_eV_of_the_conduction_band_bottom_percent": {"Bi 6p": 61, "Cl 3p": 21, "the rest": 18}, "shares_of_the_highest_filled_state_percent": {"Cl 3p": 84, "Bi 6s": 15, "the rest": 1}, "shares_of_the_lowest_empty_state_percent": {"Bi 6p": 61, "Cl 3p": 17, "the rest": 23}}, "structure": {"cell": {"a": 7.114, "b": 7.646, "c": 12.453, "beta": 123.91}, "sites": [["K", "4e", 0.2176, 0.0838, 0.7482], ["Na", "2a", 0, 0, 0], ["Bi", "2d", 0.5, 0, 0.5], ["Cl", "4e", 0.1337, 0.1897, 0.4452], ["Cl", "4e", 0.2608, 0.6983, 0.4437], ["Cl", "4e", 0.3638, 0.0319, 0.2501]], "relaxed_in": "r²SCAN+rVV10", "starting_structure": "a calculated one from the Open Quantum Materials Database"}, "ground_state": {"method": "r²SCAN+rVV10", "program": "our DFT code", "energy_above_hull_meV_per_atom": 18, "magnetic_order": "none"}, "notes_on_the_results": {"notes": ["Part of Bi 6p lies far down, among the s bands, which pull its lower mark down to −13.8 eV, and can pull its centre too, which comes out at −4.40 eV, so neither is given as a value.", "The highest energy at which K 3p holds most of the states is −11.36 eV, and the next band begins 2.20 eV above that."]}, "run_times": {"this_property": ["Our DFT code, r²SCAN+rVV10 single point with density of states (20 atoms, 48 k-points, 384-point k-mesh for the density of states): 63 s on 16 vCPUs (Intel Xeon)."]}}